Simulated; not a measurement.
{"formula": "PtOF2", "space_group": "Pca2_1", "property": "point defect", "of": {"defect": "O vacancy"}, "method": {"name": "HSE06 supercell at one k-point, with the atoms held where r²SCAN+rVV10 left them after a search in PBEsol, and corrected for its size", "program": "VASP 6.6.1, with our DFT code for the band gap and the permittivities, and pydefect 0.10.1 for the correction", "known_error": "Seven anion vacancies' levels were 0.5 eV from measured ones on average."}, "notes": ["Charges from +2 to −2 were calculated, in a supercell of 64 atoms whose images lie 9.8 Å apart. There, at one mean-value k-point, away from Γ, VASP relaxed 14 defect structures with PBEsol, and then, with r²SCAN+rVV10, the best at each charge that the defect held. A relaxation stops, often at its first step in the second functional, once it is predicted to gain under 4 meV more in the first or 8 meV in the second, and that gain is counted. One that runs out of steps may have up to 50 meV left. The size correction (after Kumagai and Oba) uses a static permittivity of 4.4 to 8.6 by axis.", "In such a compound of Pt, HSE06's gap may be too wide as well as too narrow, and the levels' depths err with it.", "The remaining notes are on the crystal's structure and ground state.", "With spin–orbit coupling a gap in r²SCAN+rVV10 is usually too narrow, so it needn't be nearer the real one than the gap without."], "caution": "Some of these results are doubtful; see the notes after them.", "structure": {"cell": {"a": 4.895, "b": 7.478, "c": 4.938}, "sites": [["Pt", "4a", 0.007, 0.1625, 0], ["O", "4a", 0.1461, 0.0721, 0.3508], ["F", "4a", 0.1541, 0.3816, 0.1218], ["F", "4a", 0.1644, 0.7339, 0.1675]], "relaxed_in": "r²SCAN+rVV10", "starting_structure": "a calculated one from the Open Quantum Materials Database"}, "values": {"host_band_gap_eV": 2.42, "stable_charges": [0, -1], "further_charges_may_be_stable": true, "transition_levels": [{"charges": "0/-1", "above_valence_band_eV": 1.32, "below_conduction_band_eV": 1.1}]}, "ground_state": {"method": "r²SCAN+rVV10", "program": "our DFT code", "energy_above_hull_meV_per_atom": 40, "magnetic_order": "none"}, "notes_on_the_results": {"notes": ["VASP then ran HSE06 on four of the defect's structures and on the perfect cell, with the atoms held. Those are the states that were stable in r²SCAN or might become so, and the hybrid hasn't tested any other charge. The valence-band top is the perfect cell's highest level, moved by r²SCAN's step from its k-point to the true top, and the gap of 2.4 eV is HSE06's by our DFT code. These values leave out spin–orbit coupling, which narrows the ground state's gap by 0.18 eV.", "As the Fermi level rises through the gap, the defect's charge goes from 0 to −1. (0/−1) lies 1.32 eV above the valence-band top and 1.10 eV below the conduction-band bottom. No positive state was found to be stable in the gap (though the crossing (+1/0) lies only 0.11 eV inside the valence band).", "Counting from the valence-band top, the study from r²SCAN+rVV10's energies, in the same gap, has (0/−1) at 1.64 eV.", "At a charge of 0, its 3 nearest Pt (at first 1.97 to 2.04 Å away) move about 0.15 Å inwards. At a charge of −1, with one unpaired electron and 70% of the atoms' spin on two Pt, its 3 nearest Pt (at first 1.97 to 2.04 Å away) move about 0.15 Å inwards.", "At a charge of −2, HSE06 leaves a force of 0.9 eV/Å, net of any in the perfect cell, on an atom of a localised state that misses being stable by 0.22 eV, so that state might gain up to some tenths of an eV by relaxing.", "The study in r²SCAN has these doubts, which the hybrid hasn't tested. With the Fermi level at the valence-band top, F on O's site and a distant vacancy of F together cost 2.0 eV less, so there this vacancy may turn into such a pair.", "The remaining notes are on the crystal's structure and ground state.", "In our tests on compounds of Rh, Ir, Pd, Pt or Au with oxygen or a halogen, so narrow a gap in r²SCAN+rVV10 was typically 45 to 65% narrower than HSE06's, which may itself be too wide."]}, "run_times": {"this_property": ["Our DFT code, r²SCAN single point, 2 runs (16 atoms): 10 s (75 k-points) and 19 s (216 k-points) on 4 vCPUs (AMD EPYC).", "Our DFT code, r²SCAN single point with band energies (16 atoms, 75 k-points, bands at 95 k-points): 14 s on 16 vCPUs (AMD EPYC).", "Our DFT code, r²SCAN single point with band energies (16 atoms, 75 k-points, bands at 28 k-points): 15 s on 4 vCPUs (AMD EPYC).", "Our DFT code, HSE06 single point with band energies (16 atoms, 96 k-points, bands at 1 k-point): 93 s on 16 vCPUs (AMD EPYC).", "Our DFT code, r²SCAN single point with band energies (16 atoms, 96 k-points, bands at 4 k-points): 16 s on 4 vCPUs (AMD EPYC).", "Our DFT code, r²SCAN DFPT Γ-point phonons, permittivity and Born charges with their ground state (16 atoms, 150 k-points, further k-points of its own for the field's response): 90 s on 16 vCPUs (AMD EPYC).", "pydefect, finite-size charge corrections, 18 runs: 1 to 3 s each on 4 vCPUs, summing to 40 s.", "Its runs, timed or not, include those on the perfect crystal, and the semilocal search for the defect's structures."]}}